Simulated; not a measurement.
{"formula": "SrCaAl2Si2N6", "space_group": "P1", "property": "Seebeck coefficient against doping and temperature", "of": {"carriers": "electrons"}, "method": {"name": "Boltzmann equation at a constant relaxation time, on HSE06's bands with spin–orbit coupling, as our own script fitted them to its levels and r²SCAN's", "program": "The DFT code and BoltzTraP2 26.3.1", "known_error": "In our only tests with gaps over 1 eV in r²SCAN, on three oxides and TiCoSb, whose gaps reach 2.2 eV, it fell short of all 14 measured coefficients, typically by a third."}, "notes": ["BoltzTraP2 interpolated the bands from 497 k-points that symmetry leaves distinct, and misses further points near the edges by about 1 meV.", "Each mass is that of one parabolic band with as many electrons and the same conductivity or Seebeck coefficient.", "The values without an axis are for grains of all orientations side by side. In so low a symmetry the axes are the conductivity's principal ones, which are found anew at each doping and temperature.", "While one sign of carrier conducts, the coefficient depends on how the relaxation time changes with energy, and not on its length. The second set of values has scattering in proportion to the density of states, which in doped crystals missed measurements by more, nearly always falling short, and sometimes had the wrong sign.", "Doping only moves the Fermi level in the static crystal's bands, which is crude at 10²¹ per cm³. Phonon drag and polarons are left out, and whether the crystal can be so doped or so heated isn't calculated.", "The remaining notes are on the crystal's structure and ground state.", "The gap in r²SCAN is typically 20 to 30% too narrow, by our tests."], "caution": "Some of these results are doubtful; see the notes after them.", "structure": {"cell": {"a": 5.109, "b": 5.681, "c": 5.717, "alpha": 119.87, "beta": 90.1, "gamma": 90.16}, "sites": [["Sr", "1a", 0, 0, 0], ["Ca", "1a", 0.4976, 0.6258, 0.6131], ["Al", "1a", 0.0228, 0.3047, 0.6474], ["Al", "1a", 0.525, 0.3474, 0.9887], ["Si", "1a", 0.0177, 0.6563, 0.2974], ["Si", "1a", 0.5205, 0.994, 0.3427], ["N", "1a", 0.3559, 0.683, 0.2365], ["N", "1a", 0.3806, 0.23, 0.6487], ["N", "1a", 0.4995, 0.084, 0.0949], ["N", "1a", 0.8534, 0.9676, 0.419], ["N", "1a", 0.8781, 0.4379, 0.9872], ["N", "1a", 0.991, 0.5526, 0.5306]], "relaxed_in": "r²SCAN", "starting_structure": "a calculated one from the Materials Project"}, "values": {"net_doping_per_cm3": [1e+18, 1e+19, 1e+20, 1e+21], "seebeck_coefficient_microvolt_per_K": {"300 K": [-596, -398, -205, -62], "600 K": [-680, -482, -286, -118], "900 K": [-736, -537, -341, -160]}, "seebeck_coefficient_with_scattering_by_density_of_states_microvolt_per_K": {"300 K": [-563, -366, -180, -25], "600 K": [-638, -440, -244, -62], "900 K": [-679, -480, -283, -97]}, "seebeck_coefficient_by_axis_microvolt_per_K": {"best conducting": {"300 K": [-587, -389, -196, -51], "600 K": [-663, -465, -269, -97], "900 K": [-710, -512, -315, -146]}, "second": {"300 K": [-612, -414, -218, -68], "600 K": [-698, -499, -303, -131], "900 K": [-756, -558, -361, -165]}, "third": {"300 K": [-605, -408, -217, -84], "600 K": [-709, -511, -316, -149], "900 K": [-769, -571, -374, -186]}}, "conductivity_over_relaxation_time_1e18_per_ohm_m_s": {"300 K": [0.017, 0.17, 1.8, 20], "600 K": [0.018, 0.18, 1.9, 20], "900 K": [0.019, 0.19, 1.9, 19]}, "conductivity_over_relaxation_time_by_axis_1e18_per_ohm_m_s": {"best conducting": {"300 K": [0.031, 0.31, 3.1, 29], "600 K": [0.03, 0.3, 3.0, 27], "900 K": [0.028, 0.28, 2.7, 25]}, "second": {"300 K": [0.015, 0.15, 1.6, 21], "600 K": [0.018, 0.18, 1.8, 22], "900 K": [0.02, 0.2, 2.0, 21]}, "third": {"300 K": [0.006, 0.06, 0.62, 8.9], "600 K": [0.0073, 0.074, 0.76, 9.9], "900 K": [0.0087, 0.087, 0.89, 10]}}, "fermi_level_above_the_conduction_band_bottom_eV": {"300 K": [-0.12, -0.05, 0.02, 0.18], "600 K": [-0.28, -0.16, -0.03, 0.16], "900 K": [-0.46, -0.29, -0.1, 0.13]}, "conductivity_mass_in_electron_masses": {"300 K": [1.6, 1.6, 1.6, 1.4], "600 K": [1.5, 1.5, 1.5, 1.4], "900 K": [1.5, 1.5, 1.5, 1.5]}, "seebeck_mass_in_electron_masses": {"300 K": [2.2, 2.2, 2.2, 2.1], "600 K": [2.1, 2.1, 2.1, 2.2], "900 K": [2.2, 2.2, 2.2, 2.2]}, "highest_power_factor_over_relaxation_time_1e10_W_per_m_K2_s": {"300 K": 8.3, "600 K": 27, "900 K": 48}, "doping_at_that_power_factor_per_cm3": {"300 K": 2e+20, "600 K": 1e+21, "900 K": 1e+21}, "seebeck_coefficient_at_that_power_factor_microvolt_per_K": {"300 K": -140, "600 K": -118, "900 K": -160}, "gap_of_these_bands_eV": 4.63}, "ground_state": {"method": "r²SCAN", "program": "dft", "energy_above_hull_meV_per_atom": 12, "magnetic_order": "none"}, "notes_on_the_results": {"notes": ["The bands are r²SCAN's, corrected by a fit to HSE06's own levels at 66 k-points. Near the edges the fit misses a point that is left out of it by about 3 meV, on average.", "The bands have a gap of 4.63 eV, against a gap of 3.77 eV in r²SCAN with spin–orbit coupling.", "Within 0.3 eV of their bottom, the conduction bands have minima at Γ (one valley) and at a point near k = (0.04, 0.28, 0.28) (2 valleys, 0.19 eV higher). Here k is in the reciprocal axes of the conventional cell. Valleys with a barrier of under 15 meV between them count as one.", "The highest power factor is sought among the dopings of 10¹⁷ to 10²¹ per cm³ that give the coefficient the carriers' own sign, and leave the Fermi level within 0.5 eV of the gap. At 600 and 900 K it is still rising at one of those limits."]}, "run_times": {"this_property": ["r²SCAN+SOC single point with band energies, 7 runs (12 atoms, 64 k-points): from 10 s (bands at 12 k-points) to 41 s (bands at 170 k-points) on 16 vCPUs (AMD EPYC), summing to 2.7 min.", "Gaussian-process model of a hybrid's correction to the bands, 3 runs: 4 to 6 s each on 4 vCPUs (AMD EPYC), summing to 14 s.", "HSE06+SOC single point with band energies, 2 runs (12 atoms, 48 k-points, light settings): 73 s (bands at 18 k-points) and 82 s (bands at 22 k-points) on 16 vCPUs (AMD EPYC).", "BoltzTraP2, band interpolation and Boltzmann transport (12 atoms, 18 bands, 497 irreducible k-points): 19 s on 4 vCPUs (AMD EPYC).", "BoltzTraP2, band interpolation and search for valleys (12 atoms, 18 bands, 497 irreducible k-points): 10 s on 4 vCPUs (AMD EPYC).", "Together these used 87 vCPU-minutes."]}}